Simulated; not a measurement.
{"formula": "BaSb2F12", "space_group": "P-1", "property": "point defect", "of": {"defect": "O on F's site", "site": ["F", "2i", 0.1253, 0.4637, 0.8501]}, "method": {"name": "HSE06 supercell at one k-point, with the atoms held where r²SCAN+rVV10 left them after a search in PBEsol, and corrected for its size", "program": "VASP 6.6.1, with our DFT code for the band gap and the permittivities, and pydefect 0.10.1 for the correction", "known_error": "Only two deep acceptors' levels were checked, which were 0.06 and 0.13 eV deeper than measured."}, "notes": ["The remaining notes are on the crystal's structure and ground state.", "The gap of a halide in r²SCAN+rVV10 is typically 25 to 35% too narrow, by our tests."], "caution": "Some of these results are doubtful; see the notes after them.", "structure": {"cell": {"a": 4.916, "b": 4.924, "c": 8.864, "alpha": 101.96, "beta": 91.98, "gamma": 96.94}, "sites": [["Ba", "1a", 0, 0, 0], ["Sb", "2i", 0.4023, 0.3105, 0.7181], ["F", "2i", 0.1253, 0.4637, 0.8501], ["F", "2i", 0.1724, 0.9657, 0.7027], ["F", "2i", 0.2405, 0.4017, 0.547], ["F", "2i", 0.3116, 0.8524, 0.3812], ["F", "2i", 0.3781, 0.336, 0.2176], ["F", "2i", 0.4593, 0.7797, 0.092]], "relaxed_in": "r²SCAN+rVV10", "starting_structure": "a calculated one from the Materials Project"}, "values": {"host_band_gap_eV": 7.38, "stable_charges": [3, 2, 1, 0, -1], "further_charges_may_be_stable": true, "transition_levels": [{"charges": "+3/+2", "above_valence_band_eV": 1.05, "below_conduction_band_eV": 6.33}, {"charges": "+2/+1", "above_valence_band_eV": 1.13, "below_conduction_band_eV": 6.25}, {"charges": "+1/0", "above_valence_band_eV": 1.63, "below_conduction_band_eV": 5.76}, {"charges": "0/-1", "above_valence_band_eV": 4.28, "below_conduction_band_eV": 3.1}]}, "ground_state": {"method": "r²SCAN+rVV10", "program": "our DFT code", "energy_above_hull_meV_per_atom": 0, "magnetic_order": "none"}, "notes_on_the_results": {"notes": ["Charges from +3 to −1 were calculated, in a supercell of 60 atoms whose images lie 9.8 Å apart. There, at one mean-value k-point, away from Γ, VASP relaxed 18 defect structures with PBEsol, and then, with r²SCAN+rVV10, the best at each charge that the defect held. A relaxation stops, often at its first step in the second functional, once it is predicted to gain under 4 meV more in the first or 8 meV in the second, and that gain is counted. One that runs out of steps may have up to 50 meV left. The size correction (after Kumagai and Oba) uses a static permittivity of 5.1 to 6.2 by axis. Of three sites it is on the one that is lowest at a charge of −1, by 0.05 and 0.94 eV in PBEsol. Its other charges were started only there, and on another site its levels may differ. Of the six sites that F has, only three were calculated.", "VASP then ran HSE06 on five of the defect's structures and on the perfect cell, with the atoms held. Those are the states that were stable in r²SCAN or might become so, and the hybrid hasn't tested any other charge. The valence-band top is the perfect cell's highest level, moved by r²SCAN's step from its k-point to the true top, and the gap of 7.4 eV is HSE06's by our DFT code. These values leave out spin–orbit coupling, which hardly changes the ground state's gap.", "As the Fermi level rises through the gap, the defect's charge goes from +3 to +2, then +1, then 0, then −1. (+3/+2) lies 1.05 eV above the valence-band top and 6.33 eV below the conduction-band bottom. (+2/+1) lies 1.13 eV above the valence-band top and 6.25 eV below the conduction-band bottom. (+1/0) lies 1.63 eV above the valence-band top and 5.76 eV below the conduction-band bottom. (0/−1) lies 4.28 eV above the valence-band top and 3.10 eV below the conduction-band bottom.", "Counting from the valence-band top, the study from r²SCAN+rVV10's energies, in the same gap, has (+3/+2) at 1.03 eV; (+2/+1) at 1.28 eV; (+1/0) at 1.49 eV; (0/−1) at 4.26 eV.", "At a charge of −1, it has 1 Sb at 1.87 Å and 2 Ba at 2.58 to 2.66 Å, where F had 1 Sb at 1.95 Å and 1 Ba at 2.85 Å. At a charge of 0, with one unpaired electron and 93% of the atoms' spin on one O, it has 1 Sb at 2.01 Å and 2 Ba at 2.84 to 2.90 Å, where F had 1 Sb at 1.95 Å and 2 Ba at 2.85 to 2.89 Å. At a charge of +1, it has 1 F at 1.48 Å, 1 Sb at 2.10 Å and 1 Ba at 2.89 Å, where F had 1 Sb at 1.95 Å and 1 Ba at 2.85 Å, and lies 0.6 Å off the site. At a charge of +2, with one unpaired electron and 74% of the atoms' spin on one O, it has 1 F at 1.36 Å, where F had 1 Sb at 1.95 Å and 1 Ba at 2.85 Å (of which 1 Ba is now 4.89 Å away and 1 Sb is now 2.35 Å away), and lies 2.0 Å off the site, and one Sb atom has moved 0.9 Å away from the defect's site. At a charge of +3, it has 2 F at 1.36 to 1.55 Å, where F had 1 Sb at 1.95 Å and 1 Ba at 2.85 Å (of which 1 Ba is now 4.74 Å away and 1 Sb is now 3.10 Å away), and lies 2.2 Å off the site, and 2 F atoms have moved 1.1 to 1.4 Å off their sites.", "At a charge of +3, HSE06 leaves a force of 1.7 eV/Å, net of any in the perfect cell, on an atom, so that state might gain up to some tenths of an eV by relaxing.", "No charge more positive than +3 was calculated, though it may reach one, so a level may be missing. At a charge of +2 and +3 it has moved so far that it is really an interstitial beside a vacancy. Only the nearest neighbours are listed, so longer bonds may be left out.", "The charge +2 is stable by only 0.04 eV, which is within this method's error, so it may not be stable at all. In the study in r²SCAN, the last hole at a charge of +3, +2 and +1 is bound hardly more deeply, if at all, than one that traps itself in the perfect crystal, which gains 1.55 eV with its self-interaction avoided. So it may belong or pass to the host, and those charges may not be stable. HSE06 often makes so wide a gap too narrow, by a few tenths of an eV or, in the widest, by over 2 eV, so levels may lie further from one edge or both than is given, and one just inside the true gap may be missed.", "The remaining notes are on the crystal's structure and ground state.", "The crystal's relaxation began in space group P1 with 15 atoms in the primitive cell, and ended within 0.03 Å of the higher symmetry of space group P-1."]}, "run_times": {"this_property": ["Our DFT code, r²SCAN single point (15 atoms, 48 k-points): 14 s on 4 vCPUs (AMD EPYC).", "Our DFT code, r²SCAN single point (15 atoms, 192 k-points): 14 s on 16 vCPUs (AMD EPYC).", "Our DFT code, r²SCAN single point with band energies, 2 runs (15 atoms): 9 s (96 k-points, bands at 4 k-points) and 17 s (48 k-points, bands at 184 k-points) on 16 vCPUs (AMD EPYC).", "Our DFT code, r²SCAN single point with band energies (15 atoms, 48 k-points, bands at 37 k-points): 22 s on 4 vCPUs (AMD EPYC).", "Our DFT code, HSE06 single point with band energies (15 atoms, 24 k-points, bands at 3 k-points): 69 s on 16 vCPUs (AMD EPYC).", "Our DFT code, r²SCAN DFPT Γ-point phonons, permittivity and Born charges with their ground state (15 atoms, 48 k-points, further k-points of its own for the field's response): 32 s on 16 vCPUs (AMD EPYC).", "pydefect, finite-size charge corrections, 23 runs: 2 to 4 s each on 4 vCPUs, summing to 59 s.", "Its runs, timed or not, include those on the perfect crystal, and the semilocal search for the defect's structures."]}}